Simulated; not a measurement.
{"property": "core-level binding energies and their shifts (XPS)", "molecule": "NbCl5", "molecule_name": "niobium pentachloride", "structure_from": "One conformer of a single free molecule, which r²SCAN+rVV10 in our DFT code relaxed from the learned potential OrbMol's. Some such vapours are largely dimers, and some of these compounds may never have been made.", "series": ["Core levels of compounds of Nb, as free molecules, changing the ligands", "Core levels of the compounds MCl5, as free molecules, changing the central atom M"], "definition": "A binding energy is the energy that takes one electron out of that atom's core shell, with the other electrons relaxed and the nuclei held, as in the main line of an X-ray photoelectron spectrum (XPS). It counts from the vacuum level. A shift is this line less the other, so that a positive one is a higher binding energy. Its initial-state part is the change in the depth of the shell's Kohn–Sham level without a hole, and its final-state part is the rest, which is negative where the hole is better screened. Satellites, multiplets and vibrations are left out.", "method": "Plane-wave PAW DFT in VASP 6.6.1, in r²SCAN, HSE06, RPBE and PBEsol, all on that one structure, with a cutoff of 450 eV, real-space projectors, Gaussian smearing of 0.05 eV and a cube 15 Å wide, with the Coulomb kernel cut off. The PAW files are Nb_sv and Cl_GW. Each energy is the difference of two self-consistent total energies, with and without the hole (ΔSCF). The hole is spherical and has no spin, and the rest of the core is frozen. The runs have no spin. The electron leaves the molecule. With a hole the bands' fillings are held, with few or no empty bands, so VASP's warnings of too few bands and of their order are expected. The energy is minimised until a step gains under 3 meV, or for at most 40 steps (twice, if those still gain over 30), in PBEsol from the ground state's orbitals, and then in each other functional from the last one's. That aims at the state which grows out of the ground state, though where the hole pulls an empty level down, electrons can drift into it. Charges are Bader's, from critic2, and count the hole's own. They're only a rough guide to a shift, since a hole makes its atom's basin swell, and the border between two atoms of one element moves easily.", "scale": "The calculation gives only differences, so each functional is made to match one measured line of each element, which no shift depends on: Nb 3d5/2 at 202.3 eV from the Fermi level in niobium (as given by the X-Ray Data Booklet), with HSE06 made to match r²SCAN on NbCl5 gas instead; Cl 2p3/2 at 207.39 eV in HCl gas (as given by Beach, 1985). ", "known_errors": "Our lab check was on free molecules. r²SCAN missed 90 measured shifts between two gases or two atoms of one by 0.14 eV on average, or 7% of their mean size (HSE06 by 0.16 eV, RPBE by 0.21 eV and PBEsol by 0.17 eV), and by 0.8 at most, and had the right sign in 86 of the 86 of 0.2 eV or more. That met our own marks. It didn't cover all of this molecule's elements. A transition metal's own line in a compound is less sure: r²SCAN missed 6 measured shifts of Ti, Cr, Fe and Co between gases by 0.45 eV on average, or 18% (HSE06 by 0.30 eV). The scale of Nb is set in a metallic crystal, and carries over to other materials less well. On such scales r²SCAN's binding energies of gases were off from measurements by -0.1 to +0.1 eV for Sn, -1.2 to -0.3 eV for Ti, -1.1 to -0.3 eV for Cr, +0.3 to +0.4 eV for Fe and +0.2 to +0.9 eV for Co (at most 0.3%), and no other element was tested. A distance between such a line and another element's has that error too, and shifts between like compounds should be surer. On the molecules by which we chose the PAW files, r²SCAN's shifts differed on average from those of all-electron PySCF, whose whole core relaxes, by 0.12 eV for Nb (5%; 2 molecules; 0.08 eV in the final-state part alone) and 0.09 eV for Cl (3%; 7 molecules; 0.03 eV in the final-state part alone). A line also depends on its structure: bonds 0.02 Å shorter moved one molecule's Hf 4f by 0.22 eV.", "second_code": "PySCF repeated the shifts on the same structures, also with a spherical hole that has no spin, but always in the line's own shell, and with the whole core relaxed. Its r²SCAN has all electrons, scalar relativity (X2C), and Dyall's triple-zeta basis, with its core functions on the hole's atom. That missed 84 of our check's measured shifts by 0.14 eV on average, or 7%, where VASP's r²SCAN missed them by 0.13.", "lines": [{"line": "Nb 3d5/2", "atom": "Nb1", "which_is": "Nb bonded to 5 Cl", "atoms_like_it_with_itself": 1, "bond_lengths_ang": {"Cl": [2.27, 2.27, 2.27, 2.32, 2.32]}, "binding_energy_eV": {"r²SCAN": 214.71, "HSE06": 214.71, "RPBE": 214.17, "PBEsol": 214.13}, "in_r²SCAN": {"bader_charge_without_and_with_the_hole_e": [2.35, 2.1]}}, {"line": "Cl 2p3/2", "atom": "Cl2", "which_is": "Cl bonded to Nb", "atoms_like_it_with_itself": 2, "bond_lengths_ang": {"Nb": [2.32]}, "binding_energy_eV": {"r²SCAN": 205.43, "HSE06": 205.47, "RPBE": 205.34, "PBEsol": 205.46}, "shifts": [{"from": "free HCl's Cl bonded to H", "eV": {"r²SCAN": -1.96, "HSE06": -1.92, "RPBE": -2.05, "PBEsol": -1.93}, "initial-state_part_in_r²SCAN_eV": 0.01, "final-state_part_in_r²SCAN_eV": -1.97}], "that_shift_in_PySCF": {"eV": {"r²SCAN": -1.93}}, "in_r²SCAN": {"bader_charge_without_and_with_the_hole_e": [-0.5, 0.1]}}, {"line": "Cl 2p3/2", "atom": "Cl3", "which_is": "Cl bonded to Nb", "atoms_like_it_with_itself": 3, "bond_lengths_ang": {"Nb": [2.27]}, "binding_energy_eV": {"r²SCAN": 206.1, "HSE06": 206.14, "RPBE": 205.97, "PBEsol": 206.08}, "shifts": [{"from": "free HCl's Cl bonded to H", "eV": {"r²SCAN": -1.29, "HSE06": -1.25, "RPBE": -1.41, "PBEsol": -1.31}, "initial-state_part_in_r²SCAN_eV": 0.6, "final-state_part_in_r²SCAN_eV": -1.89}], "that_shift_in_PySCF": {"eV": {"r²SCAN": -1.26}}, "in_r²SCAN": {"bader_charge_without_and_with_the_hole_e": [-0.46, 0.13]}}], "agreement_of_the_functionals": {"shifts_whose_sign_they_agree_on": 2, "shifts_whose_sign_they_disagree_on": 0, "their_mean_span": "0.15 eV, or 9% of the shifts' mean size"}, "structure": {"about": "In Å. The atoms with lines are numbered.", "atoms": ["Nb1 0.00 0.00 0.00", "Cl2 0.17 -2.01 -1.15", "Cl3 2.23 0.36 -0.29", "Cl -1.49 0.76 -1.54", "Cl -0.74 -1.11 1.84", "Cl -0.17 2.01 1.15"]}, "run_times": ["a molecule's ground state and core hole in PySCF, in r²SCAN, 3 runs (6 atoms): 84 to 101 s each on 16 vCPUs (AMD EPYC, Intel Xeon)."]}